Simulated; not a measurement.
{"formula": "K2TlNpCl6", "space_group": "P2_1/c", "property": "Bader charges", "method": {"name": "r²SCAN+U (U = 1 eV on Np), with Bader's analysis of the density", "program": "our DFT code", "known_error": "In our tests on over 100 crystals, our DFT code's and VASP's mean charges of an element differed by 0.01 e in the median, and by about 0.3 e at most, in perchlorates, where our DFT code's match a calculation with all the electrons."}, "notes": ["A Bader charge is not an oxidation state: in a salt it's usually smaller, and in an alloy it also counts how the atoms share the space.", "Our own script averages the atoms' charges, and gives any maximum of the density on a bond between two like atoms of a non-metal or metalloid to those atoms.", "The values leave out spin–orbit coupling.", "The remaining notes are on the crystal's structure and ground state.", "The ground state's moments on neptunium are the spins alone, without the orbital moments that spin–orbit coupling brings. The real moments on neptunium, and their order, may be quite different, or they may vanish.", "With spin–orbit coupling a gap in r²SCAN+U is usually too narrow, so it needn't be nearer the real one than the gap without.", "r²SCAN+U can choose the wrong magnetic order, or give one to a crystal that really has none."], "caution": "The crystal's structure or ground state is in some doubt; see the notes after the results.", "values": {"mean_charges_e": {"K": 0.88, "Tl": 0.76, "Np": 2.1, "Cl": -0.77}, "mean_basin_volumes_Å3": {"K": 22.7, "Tl": 32.8, "Np": 21.1, "Cl": 37.2}}, "structure": {"cell": {"a": 7.474, "b": 8.164, "c": 12.797, "beta": 122.78}, "sites": [["K", "4e", 0.2078, 0.0824, 0.7423], ["Tl", "2a", 0, 0, 0], ["Np", "2d", 0.5, 0, 0.5], ["Cl", "4e", 0.1411, 0.1744, 0.4374], ["Cl", "4e", 0.2563, 0.7179, 0.4165], ["Cl", "4e", 0.4157, 0.0732, 0.2672]], "relaxed_in": "r²SCAN+U (U = 1 eV on Np)", "starting_structure": "a calculated one from the Alexandria database"}, "ground_state": {"method": "r²SCAN+U", "program": "our DFT code", "energy_above_hull_meV_per_atom": 37, "magnetic_order": "ferromagnetic", "kind_of_order_is_decided_in_this_method": false}, "notes_on_the_results": {"notes": ["The remaining notes are on the crystal's structure and ground state.", "The magnetic order is undecided, since the lowest states are too close to rank with confidence. The spins lie 7.5 Å or more apart and hardly couple, so they would be paramagnetic at all but the lowest temperatures."]}, "run_times": {"this_property": ["Our DFT code, r²SCAN+U single point with Bader charges (20 atoms, 60 k-points, spin-polarised): 97 s on 16 vCPUs (Intel Xeon)."]}}